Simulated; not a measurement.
{"formula": "Rb2KFeOF5", "space_group": "I4mm", "property": "effective masses", "method": {"name": "r²SCAN+U without spin–orbit coupling or phonons, as the bare bands' conductivity masses, averaged over each edge's carriers at 300 K", "program": "The DFT code and BoltzTraP2 26.3.1"}, "notes": ["A carrier's mass is the harmonic mean over directions.", "The distance to the next band is the least at one k-point, among the states within 0.1 eV of the edge.", "A density-of-states mass is that of one band with both spins which would hold as many carriers.", "The moments are held in their order, which a real crystal may have lost at 300 K. Another order, even of nearly the same energy, can halve or double a heavy mass.", "These masses can depend strongly on the U, and with the same U two codes differed by a quarter in one of our tests. Real carriers in such a crystal may hop as small polarons, which are left out.", "Coordinates of k are in the reciprocal axes of the conventional cell.", "The remaining notes are on the crystal's structure and ground state.", "In our tests on five chlorides and bromides, the gap in r²SCAN with a U was up to 1.5 eV too narrow. We have tested no fluoride, whose gap may be several eV too narrow.", "r²SCAN+U can choose the wrong magnetic order, or give one to a crystal that really has none."], "caution": "Some of these results are doubtful; see the notes after them.", "structure": {"cell": {"a": 6.271, "c": 8.625}, "sites": [["Rb", "4b", 0, 0.5, 0], ["K", "2a", 0, 0, 0.248], ["Fe", "2a", 0, 0, 0.7587], ["O", "2a", 0, 0, 0.9514], ["F", "2a", 0, 0, 0.5381], ["F", "8c", 0.2183, 0.2183, 0.7441]], "relaxed_in": "r²SCAN+U (U = 2.5 eV on Fe)", "starting_structure": "a calculated one from the Alexandria database"}, "values": {"electron_mass_mₑ": 2.7, "electron_masses_by_direction_mₑ": {"in the ab plane": 5.0, "along c": 1.4}, "electron_density_of_states_mass_mₑ": 1.7, "effective_density_of_conduction_states_at_300_K_per_cm3": 5.7e+19, "conduction_bottom_at": "zone-boundary point k = (0, 0, 1)", "distance_to_the_next_conduction_band_of_its_spin_eV": "over 5", "distance_to_the_conduction_bottom_of_the_other_spin_eV": 1.37, "hole_mass_mₑ": 10, "hole_masses_by_direction_mₑ": {"in the ab plane": 7.7, "along c": 40}, "hole_density_of_states_mass_mₑ": 14, "effective_density_of_valence_states_at_300_K_per_cm3": 1.3e+21, "valence_top_at": "Γ", "distance_to_the_next_valence_band_of_its_spin_eV": 0.0, "distance_to_the_valence_top_of_the_other_spin_eV": 0.27}, "ground_state": {"method": "r²SCAN+U", "program": "dft", "energy_above_hull_meV_per_atom": 80, "magnetic_order": "ferromagnetic", "kind_of_order_is_decided_in_this_method": false}, "notes_on_the_results": {"notes": ["Electrons, whose edge lies at the zone-boundary point k = (0, 0, 1): 4.95 mₑ in the ab plane and 1.45 along c, with a harmonic mean of 2.74. Their density-of-states mass, that of one band with both spins which would hold as many carriers as all their valleys do, is 1.74 mₑ. At the edge's own wavevector, the next band of its spin lies 6.54 eV higher. Among the states within 0.1 eV of the edge, that vertical distance falls to about 5.91 eV. The other spin's edge lies about 1.37 eV higher.", "Two bands of one spin meet at the valence top, to within 5 meV.", "HSE06 puts the valence top at zone-boundary point k = (0.5, 0, 0.5), so the holes' masses may differ from these.", "The gap of these bands, 2.00 eV, is well under HSE06's, 3.61, but HSE06 can overstate the gaps of such compounds, so either may be the nearer.", "The remaining notes are on the crystal's structure and ground state.", "The magnetic order is undecided, since the lowest states are too close to rank with confidence.", "The gap depends on the order: in r²SCAN+U and on the same k-points, another state, with opposed spins and no net moment, has a gap that is 0.11 eV wider."], "on_the_method": {"known_error": "We have no test on magnets or on bands as narrow as its holes', whose masses depend strongly on the functional and the U, and whose real carriers often hop as small polarons."}}, "run_times": {"this_property": ["r²SCAN+U single point with band energies, 5 runs (10 atoms, 6×6×6 k-mesh, spin-polarised): from 17 s (bands at 40 k-points) to 68 s (bands at 320 k-points) on 16 vCPUs (Intel Xeon), summing to 3.6 min.", "r²SCAN+U single point with band energies (10 atoms, 6×6×6 k-mesh, bands at 1 k-point, spin-polarised): 28 s on 4 vCPUs (Intel Xeon).", "BoltzTraP2, band interpolation and Boltzmann transport (10 atoms, 6 bands, 271 irreducible k-points): 6 s on 4 vCPUs (AMD EPYC).", "Together these used 60 vCPU-minutes."]}}